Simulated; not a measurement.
{"formula": "TiRuRhIr", "space_group": "Pmmm", "property": "plasma frequency and Fermi velocity", "method": {"name": "r²SCAN", "program": "The DFT code and BoltzTraP2 26.3.1", "known_error": "In our tests on 28 metals, its plasma frequencies missed the measured ones by 13% in the median and were mostly too high, most of all in the magnets Fe and FeSn, at 1.7 and 2.6 times the measured."}, "notes": ["BoltzTraP2 interpolated the bands from 1458 irreducible k-points. The sums over the Fermi surface are at 300 K, without spin–orbit coupling. The plasma frequency is Drude's, unscreened. All electrons are taken to have one mean free path λ, which isn't calculated. Correlations that make electrons heavier are left out."], "structure": {"cell": {"a": 3.811, "b": 3.831, "c": 3.856}, "sites": [["Ti", "1a", 0, 0, 0], ["Ru", "1g", 0, 0.5, 0.5], ["Rh", "1f", 0.5, 0.5, 0], ["Ir", "1d", 0.5, 0, 0.5]], "relaxed_in": "r²SCAN", "starting_structure": "a calculated one from the Alexandria database"}, "values": {"plasma_frequency_eV": 6.65, "rms_fermi_velocity_1e5_m_per_s": 4.77, "resistivity_times_mean_free_path_1e-16_ohm_m2": 5.91, "lowest_plasma_frequency_eV": 6.33, "highest_plasma_frequency_eV": 6.85, "resistivity_times_mean_free_path_along_best_axis_1e-16_ohm_m2": 5.52, "resistivity_times_mean_free_path_along_worst_axis_1e-16_ohm_m2": 6.47}, "ground_state": {"method": "r²SCAN", "program": "dft", "energy_above_hull_meV_per_atom": 65, "magnetic_order": "none"}, "notes_on_the_results": {"notes": ["The plasma frequency is 6.85 eV along b, 6.76 along a and 6.33 along c, with a root mean square of 6.65. On their own k-mesh, these sums have 1.05 states per eV and atom at the Fermi level.", "The resistivity times λ is 5.52 × 10⁻¹⁶ Ω m² along b, 5.83 along a and 6.47 along c, with a harmonic mean of 5.91."]}, "run_times": {"this_property": ["r²SCAN single point with band energies, 4 runs (4 atoms, 700 k-points): from 12 s (bands at 225 k-points) to 17 s (bands at 559 k-points) on 4 vCPUs (AMD EPYC), summing to 59 s.", "r²SCAN single point with band energies (4 atoms, 700 k-points, bands at 1,458 k-points): 7 s on 16 vCPUs (AMD EPYC).", "BoltzTraP2, band interpolation and Boltzmann transport, 3 runs (4 atoms, 7 bands): from 9 s (225 irreducible k-points) to 17 s (1,458 irreducible k-points) on 4 vCPUs (AMD EPYC), summing to 36 s.", "Together these used 8.2 vCPU-minutes."]}}